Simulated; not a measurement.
{"formula": "CsDyS2", "space_group": "P6_3/mmc", "property": "phonon spectrum", "method": {"name": "harmonic phonons by finite displacements in r²SCAN+rVV10", "program": "Our DFT code for the forces and phonopy 4.13 for the interpolation, with our own scripts for the force constants and sums", "known_error": "In our tests of r²SCAN on insulators without moments, the highest optical frequency at Γ, without any longitudinal shift, was typically 1.3% from the measured one (91 crystals) and the entropy at 298 K 1.2% (62), with nine in ten within about 6 and 4%, but one soft polar mode was 30% too low."}, "notes": ["The force constants are from frozen waves at 8 distinct wavevectors, on a superlattice that is at least 16 Å across.", "The LO–TO splitting is from Born charges and ε∞ found by perturbation theory in our DFT code with r²SCAN.", "The optical frequencies at Γ are without the shift of the longitudinal modes.", "The sums over the modes are given whether or not the crystal survives to each temperature, and leave out anharmonicity and thermal expansion.", "The sums also lack the part of the 4f electrons that are held in the core.", "An instability between the calculated wavevectors could be missed, as could a weak one to a uniform strain.", "The Debye temperature is that of a Debye spectrum with the same mean frequency, and can lie far from the usual one, which rests on the sound waves.", "The dispersion's lines are in the reciprocal axes of the conventional cell, and run from Γ up to the wave that doubles the primitive cell. A point with * is interpolated, which is least sure for the lowest branches, and can make a real mode imaginary. At ζ = 0 the longitudinal modes have their shift for that direction.", "Our tests of these vibrations against measurement had no crystal with a partly filled 4f shell in the core.", "The remaining notes are on the crystal's structure and ground state.", "Dy is calculated as trivalent, with its 4f electrons held in the core, so their moment and levels are left out. Its PAW file is pslibrary's, regenerated with an added f projector that was set by agreement with VASP.", "The gap in r²SCAN+rVV10 is usually too narrow, but the 4f levels that are left out, above all Pr's and Tb's, can really lie inside a wide gap, and make the real one narrower still."], "structure": {"cell": {"a": 4.051, "c": 16.008}, "sites": [["Cs", "2c", "1/3", "2/3", 0.25], ["Dy", "2a", 0, 0, 0], ["S", "4f", "1/3", "2/3", 0.5916]], "relaxed_in": "r²SCAN+rVV10", "starting_structure": "a calculated one from the Materials Project"}, "values": {"has_imaginary_modes": false, "highest_frequency_cm-1": 294, "optical_frequencies_at_gamma_cm-1": [38, 38, 50, 50, 63, 63, 75, 93, 109, 174, 174, 176, 176, 215, 215, 216, 216, 236, 280, 284, 291], "highest_longitudinal_frequency_at_gamma_cm-1": 294, "frequencies_at_zone_boundary_cm-1": {"A": [23, 23, 23, 23, 44, 44, 58, 58, 58, 58, 113, 113, 175, 175, 175, 175, 216, 216, 216, 216, 282, 282, 292, 292], "M": [56, 57, 68, 70, 72, 79, 81, 82, 83, 89, 139, 140, 199, 200, 209, 209, 213, 219, 220, 222, 240, 241, 276, 278], "L": [56, 56, 69, 69, 74, 74, 81, 81, 87, 87, 140, 140, 199, 199, 209, 209, 217, 217, 220, 220, 240, 240, 277, 277]}, "dispersion_cm-1": {"(ζ, 0, 0)": {"ζ = 0": [0, 0, 0, 38, 38, 50, 50, 63, 63, 75, 93, 109, 174, 174, 176, 215, 215, 216, 216, 236, 280, 284, 284, 291], "ζ = 1/8*": [27, 27, 46, 48, 51, 51, 55, 65, 71, 79, 91, 106, 179, 180, 209, 211, 212, 214, 215, 237, 271, 277, 281, 286], "ζ = 1/4": [44, 50, 52, 54, 65, 68, 69, 71, 92, 97, 100, 109, 188, 188, 204, 208, 213, 213, 230, 240, 252, 257, 279, 284], "ζ = 3/8*": [53, 56, 63, 65, 70, 76, 76, 78, 87, 94, 129, 130, 195, 195, 205, 210, 211, 212, 227, 235, 241, 244, 278, 281], "ζ = 1/2": [56, 57, 68, 70, 72, 79, 81, 82, 83, 89, 139, 140, 199, 200, 209, 209, 213, 219, 220, 222, 240, 241, 276, 278]}, "(ζ, ζ, 0)": {"ζ = 0": [0, 0, 0, 38, 38, 50, 50, 63, 63, 75, 93, 109, 174, 174, 176, 215, 215, 216, 216, 236, 280, 284, 284, 291], "ζ = 1/6*": [48, 56, 57, 57, 68, 71, 74, 78, 93, 96, 107, 113, 195, 195, 202, 204, 215, 215, 232, 239, 249, 252, 276, 279], "ζ = 1/4": [58, 64, 69, 70, 70, 74, 83, 87, 101, 102, 129, 129, 203, 204, 207, 208, 215, 221, 233, 233, 238, 243, 270, 271], "ζ = 1/3*": [67, 67, 70, 70, 73, 74, 82, 83, 121, 121, 123, 123, 207, 208, 212, 212, 213, 213, 237, 237, 240, 240, 268, 268], "ζ = 1/2": [56, 57, 68, 70, 72, 79, 81, 82, 83, 89, 139, 140, 199, 200, 209, 209, 213, 219, 220, 222, 240, 241, 276, 278]}, "(0, 0, ζ)": {"ζ = 0": [0, 0, 0, 38, 38, 50, 50, 63, 63, 75, 93, 124, 174, 174, 176, 176, 215, 215, 216, 216, 280, 284, 291, 294], "ζ = 1/8*": [6, 6, 11, 36, 36, 51, 51, 62, 62, 71, 96, 123, 174, 174, 176, 176, 215, 215, 216, 216, 280, 284, 291, 294], "ζ = 1/4*": [12, 12, 22, 33, 33, 54, 54, 61, 61, 63, 102, 121, 175, 175, 176, 176, 216, 216, 216, 216, 280, 283, 291, 293], "ζ = 3/8*": [17, 17, 28, 28, 33, 54, 56, 56, 60, 60, 108, 118, 175, 175, 175, 175, 216, 216, 216, 216, 281, 283, 292, 293], "ζ = 1/2": [23, 23, 23, 23, 44, 44, 58, 58, 58, 58, 113, 113, 175, 175, 175, 175, 216, 216, 216, 216, 282, 282, 292, 292]}}, "density_of_states": {"bin_width_cm-1": 20, "percent_of_modes": [0, 1, 9, 19, 11, 4, 5, 0, 1, 4, 20, 10, 5, 7, 2]}, "mean_frequency_cm-1": 154, "mean_frequency_by_element_cm-1": {"Cs": 69, "Dy": 107, "S": 220}, "debye_temperature_of_the_mean_frequency_K": 295, "widest_gap_cm-1": 34, "branch_groups": [{"branches": 12, "range_cm-1": [0, 140], "kinetic_energy_percent": {"Cs": 50, "Dy": 44}}, {"branches": 12, "range_cm-1": [174, 294], "kinetic_energy_percent": {"S": 94}}], "zero_point_energy_meV_per_atom": 28.6, "vibrational_free_energy_meV_per_atom": {"50 K": 28, "100 K": 22, "200 K": 0, "298 K": -33, "600 K": -179, "1000 K": -432}, "vibrational_entropy_J_per_K_mol_atoms": {"50 K": 5.5, "100 K": 14.4, "200 K": 28.0, "298 K": 37.2, "600 K": 54.1, "1000 K": 66.7}, "isochoric_heat_capacity_J_per_K_mol_atoms": {"50 K": 9.1, "100 K": 16.6, "200 K": 22.1, "298 K": 23.6, "600 K": 24.6, "1000 K": 24.8}, "isochoric_specific_heat_at_298_K_J_per_g_K": 0.262, "mean_on_site_force_constant_N_per_m": {"Cs": 41, "Dy": 133, "S": 95}, "rms_displacement_along_one_axis_at_298_K_Å": {"Cs": 0.119, "Dy": 0.086, "S": 0.092}, "rms_displacement_along_one_axis_at_0_K_Å": {"Cs": 0.044, "Dy": 0.034, "S": 0.052}, "rms_displacement_by_axis_at_298_K_Å": {"Cs": {"c": 0.11, "perpendicular to c": 0.123}, "Dy": {"c": 0.091, "perpendicular to c": 0.083}, "S": {"c": 0.092, "perpendicular to c": 0.092}}}, "ground_state": {"method": "r²SCAN+rVV10", "program": "our DFT code", "energy_above_hull_meV_per_atom": 0, "magnetic_order_without_4f_moments": "none"}, "notes_on_the_results": {"notes": ["The zone's boundary is listed only where a wave doubles the cell. The softest mode there has 51% of its kinetic energy on Dy, 32% on Cs and 18% on S, and moves the atoms mostly perpendicular to c."]}, "run_times": {"this_property": ["Our DFT code, r²SCAN+rVV10 single point, 7 runs (8 atoms, 96 k-points): 12 to 24 s each on 4 vCPUs (AMD EPYC), summing to 2.4 min.", "Our DFT code, r²SCAN+rVV10 single point, 29 runs: from 11 s (16 atoms, 48 k-points) to 54 s (32 atoms, 24 k-points) on 16 vCPUs (AMD EPYC), summing to 12 min.", "Our DFT code, r²SCAN DFPT permittivity and Born charges with their ground state (8 atoms, 72 k-points, 72-point k-mesh for the field's response in a reduced basis, 200-point k-mesh for the sum of the electric susceptibility): 1.9 min on 4 vCPUs (AMD EPYC).", "phonopy, phonon spectrum and thermal properties from given force constants (8 atoms): 2 s on 4 vCPUs (AMD EPYC).", "phonopy, phonon density of states from given force constants (8 atoms): 2 s on 4 vCPUs (AMD EPYC).", "phonopy, phonon dispersion from given force constants (8 atoms): 2 s on 4 vCPUs (AMD EPYC).", "Together these used 3.4 vCPU-hours."]}}